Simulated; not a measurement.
{"formula": "Rh8GeSb2", "space_group": "Immm", "property": "band gap", "method": {"name": "HSE06, without phonons or spin–orbit coupling, but for the values that name the coupling", "program": "dft", "known_error": "In our tests HSE06 closed several narrow gaps, of up to 0.3 eV, and an optical one of 0.75 eV. A zero can also be false where the real crystal has a lower symmetry."}, "values": {"band_gap_eV": 0.0, "band_gap_with_spin_orbit_eV": 0.0}, "structure": {"cell": {"a": 3.942, "b": 7.321, "c": 11.872}, "sites": [["Rh", "4g", 0, 0.22, 0], ["Rh", "4i", 0, 0, 0.1751], ["Rh", "8l", 0, 0.2591, 0.333], ["Ge", "2b", 0, 0.5, 0.5], ["Sb", "4j", 0.5, 0, 0.3511]], "relaxed_in": "r²SCAN", "starting_structure": "a calculated one from the Alexandria database"}, "ground_state": {"method": "r²SCAN", "program": "dft", "energy_above_hull_meV_per_atom": 67, "band_gap_eV": 0.0, "band_gap_with_spin_orbit_eV": 0.0, "magnetic_order": "none"}, "notes_on_the_results": {"notes": ["When HSE06 is made self-consistent with spin–orbit coupling, there is still no gap."]}, "run_times": {"this_property": ["HSE06 single point with band energies (11 atoms, 128 k-points, bands at 4 k-points): 82 s on 16 vCPUs (Intel Xeon).", "r²SCAN+SOC single point with band energies (11 atoms, 144 k-points, with a search for the band edges over many further k-points): 34 s on 16 vCPUs (Intel Xeon).", "HSE06+SOC single point with band energies (11 atoms, 128 k-points, bands at 2 k-points): 6.1 min on 32 vCPUs (Intel Xeon).", "Together these used 3.8 vCPU-hours."]}}